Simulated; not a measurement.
{"formula": "MgFeAl9", "space_group": "P6_3/mmc", "property": "orbital make-up of the electronic states", "method": {"name": "r²SCAN, with Löwdin's projections of the states", "program": "our DFT code", "known_error": "In our tests on 61 crystals, our DFT code and VASP agreed within 0.05 eV on a centre and 1 point on a share nine times in ten, but another choice of orbitals often changes a share by 10 to 60% of itself, and typically moves a centre by 0.1 eV, or by 0.3 for an early metal's d and 0.7 for a metal's p."}, "notes": ["Our DFT code projects the states on free atoms' orbitals, made orthogonal by Löwdin's method, and our own script averages over energy, so counts and shares are approximate.", "A shell's centre is the mean energy of the middle 80% of its filled states, over all its element's atoms, and its marks are the means around their 10% and 90% points. Its count includes its share of the bonds, so a formally empty shell has one too.", "Energies are from the Fermi level, and states are counted down to −12 eV, or −17 for Al 3p. A shell may have gaps between its marks, so its centre is a mean and needn't be a level. Weight in a distant band can pull a mark far out, and the centre too.", "Densities of states are of both spins, and are converged to about 5%, except beside narrow peaks and in dips. Those at the Fermi level are averaged over about 0.1 eV, so beside a steep edge they take in its tail.", "The rest of the states lies in shells that aren't named, such as most elements' outer s, or in no orbital, as between the atoms. Most metals' empty p shells aren't projected on, so their neighbours' counts and shares take in part of that weight.", "The remaining notes are on the crystal's structure and ground state.", "r²SCAN puts the magnetic metals Cr, Fe and Co too low in energy beside many of their compounds, so one that has been made can seem unstable, most of all where that element is among its competing phases.", "r²SCAN can give a metal moments that are too large, or that the real one lacks, and can choose the wrong order."], "values": {"filled_shells": {"Fe 3d": {"electrons_per_atom": 7.2, "centre_eV": -1.62, "lower_mark_eV": -3.4, "upper_mark_eV": -0.5}, "Al 3p": {"electrons_per_atom": 2.2, "centre_eV": -3.71, "lower_mark_eV": -8.0, "upper_mark_eV": -0.6}}, "states_at_the_fermi_level_per_eV_per_atom": 0.42, "mean_states_per_eV_per_atom_in_ranges_from_the_fermi_level": {"−1.5 to 0 eV": 0.59, "−0.3 to 0 eV": 0.48, "0 to 0.3 eV": 0.33, "0 to 1.5 eV": 0.36}, "shares_at_the_fermi_level_percent": {"Al 3p": 59, "Fe 3d": 17, "the rest": 25}, "states_at_the_fermi_level_per_eV_per_atom_of_its_element": {"Fe 3d": 0.78, "Al 3p": 0.3}}, "structure": {"cell": {"a": 7.409, "c": 7.943}, "sites": [["Mg", "2b", 0, 0, 0.25], ["Fe", "2c", "1/3", "2/3", 0.25], ["Al", "6h", 0.5267, 0.0534, 0.25], ["Al", "12k", 0.2061, 0.4122, 0.0293]], "relaxed_in": "r²SCAN", "starting_structure": "a guess, made by putting other elements into a known structure and scaling its cell"}, "ground_state": {"method": "r²SCAN", "program": "our DFT code", "energy_above_hull_meV_per_atom": 90, "magnetic_order": "antiferromagnetic"}, "notes_on_the_results": {"notes": ["Within 1.5 eV of the Fermi level the density of states, per eV and atom and averaged over about 0.1 eV, is highest (0.79) at −1.10 eV. Within 1.5 eV of the Fermi level it is lowest (0.28) at +0.35 eV."]}, "run_times": {"this_property": ["Our DFT code, r²SCAN single point with density of states (22 atoms, 180 k-points, 900-point k-mesh for the density of states, spin-polarised): 1.9 min on 16 vCPUs (AMD EPYC)."]}}